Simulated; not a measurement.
{"formula": "Cs3Bi2Br9", "space_group": "P-3m1", "property": "the gap and the moments in a hybrid functional", "method": {"name": "a hybrid functional, starting from the crystal as relaxed in r²SCAN+rVV10", "program": "dft", "settings": {"hybrid": "PBE0"}, "run_in": "PBE0", "as_run": ["The DFT code calculated the crystal as relaxed in r²SCAN+rVV10, with no atom moved, in PBE0, which has 25% exact exchange at every range, with the rest of exchange and correlation from PBE."], "in_general": "Bands and any moments are made self-consistent in the hybrid from the ground state's magnetic order, with atoms held and without spin–orbit coupling. The less a crystal screens, the more exact exchange it needs. In our tests against 125 nonmagnetic solids' measured gaps, HSE06 was mostly nearer where PBE0 gave under 5 eV, which averaged 0.5 too wide. PBE0 was nearer above. Beyond 6.5 eV both fell short. The DFT code gives the levels and the moments, and our own scripts find the band edges among them.", "caveats": ["Spin–orbit coupling, which is left out, may narrow this gap. In our tests on 266 insulators with bismuth, pooled over methods from PBE and r²SCAN to hybrids and G₀W₀, it took 0.45 eV off the gap in the median, and up to 1.7."]}, "notes": ["The DFT code calculated the crystal as relaxed in r²SCAN+rVV10, with no atom moved, in PBE0, which has 25% exact exchange at every range, with the rest of exchange and correlation from PBE."], "structure": {"cell": {"a": 7.896, "c": 9.798}, "sites": [["Cs", "1a", 0, 0, 0], ["Cs", "2d", "1/3", "2/3", 0.336], ["Bi", "2d", "1/3", "2/3", 0.8068], ["Br", "3e", 0.5, 0, 0], ["Br", "6i", 0.1638, 0.8362, 0.6593]], "relaxed_in": "r²SCAN+rVV10", "starting_structure": "a measured one from the Crystallography Open Database"}, "values": {"band_gap_by_PBE0_in_eV": 3.78}, "notes_on_the_results": {"notes": ["Band gap (PBE0): 3.78 eV, indirect, from a point near k = (0.11, 0.11, 0) to Γ. At their nearest, the two edges' k-points lie 0.18 Å⁻¹ apart. The least direct gap is 3.80 eV, at Γ. Spin–orbit coupling, which is left out, may narrow this gap. In our tests on 266 insulators with bismuth, pooled over methods from PBE and r²SCAN to hybrids and G₀W₀, it took 0.45 eV off the gap in the median, and up to 1.7. r²SCAN+rVV10's own gap is 2.76 eV, and its least direct gap is 2.78 eV. Here k is in the reciprocal axes of the conventional cell."]}, "run_times": {"this_calculation": ["PBE0 single point with band energies (14 atoms, 18 k-points, bands at 4 k-points): 50 s on 16 vCPUs (AMD EPYC)."]}}